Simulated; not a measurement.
{"formula": "TaVCo", "space_group": "Amm2", "property": "relaxed structure and formation energy", "method": {"name": "r²SCAN", "program": "dft", "known_error": "On magnetic metals in our tests, it missed measured formation enthalpies by 0.08 eV per atom and volumes by 2% on average. Its competing phases and elements may have used any of our builds. Put on one zero, their energies agreed within 0.13 meV per atom in nine of ten, but about one magnetic run in fifty ended in another state."}, "notes": ["A learned potential took the relaxation's first steps, and DFT finished it. No distortion of lower symmetry was looked for, except any that an order of spins or orbitals brings, so the crystal may be unstable against one.", "The values with spin–orbit coupling rest on a further run, with no atom moved and the spins started along c. All the others leave it out.", "The hull is built from a list of measured and predicted phases of these elements, in the same method. Most of those were relaxed by a learned potential and then loosely by DFT, which in a few left the potential's cell as it was.", "In our tests the cohesive energies of 22 transition metals missed by 0.4 eV per atom on average, and a compound carries its elements' errors in proportion.", "The states at the Fermi level are averaged over about 0.1 eV.", "A label such as Ta1 counts that element's sites, in the structure's order.", "The formation energy is relative to bcc Ta, bcc V and ferromagnetic fcc Co (lower in r²SCAN than its usual form).", "The relaxed crystal is itself among the listed phases, one from the Materials Project.", "r²SCAN puts the magnetic metals Cr, Fe and Co too low in energy beside many of their compounds, so one that has been made can seem unstable, most of all where that element is among its competing phases. In our tests, the formation energies of CoSb, Co₂P, Zr₂Co, HfCo₂, FeGe, FeSi and Cr₃Si lay about 0.1 to 0.2 eV per atom above measured ones, but those of Pt's alloys with Cr or Fe (CrPt₃, FePt, FePt₃ and Fe₃Pt) lay about as far below.", "r²SCAN can give a metal moments that are too large, or that the real one lacks, and can choose the wrong order."], "values": {"formation_energy_eV_per_atom": -0.163, "energy_above_hull_meV_per_atom": 29, "cohesive_energy_eV_per_atom": 5.95, "band_gap_eV": 0.0, "states_at_fermi_level_per_eV_per_atom": 0.87, "unenhanced_sommerfeld_coefficient_mJ_per_K2_per_mol_of_atoms": 2.05, "density_g_per_cm3": 11.68, "volume_Å3_per_atom": 13.78, "magnetic_order": "antiferromagnetic", "kind_of_order_is_decided_in_this_method": true, "net_moment_μB_per_formula_unit": 0.0, "formation_energy_with_spin_orbit_eV_per_atom": -0.166, "band_gap_with_spin_orbit_eV": 0.0, "states_at_fermi_level_with_spin_orbit_per_eV_per_atom": 0.89, "dimensions_of_bonding": 3, "is_polar": true, "nearest_neighbours_Å": {"V–V": 2.38, "V–Co": 2.39, "Co–Co": 2.4, "Ta–Co": 2.8}, "neighbours": {"Ta1": "5 Co (2 at 2.80, 1 at 2.86 and 2 at 2.87 Å), 7 V at 2.85 to 2.91 Å and 4 Ta (1 at 2.97, 2 at 2.99 and 1 at 3.10 Å)", "Ta2": "7 Co (3 at 2.80, 2 at 2.89 and 2 at 2.90 Å), 5 V (1 at 2.85, 2 at 2.88 and 2 at 2.89 Å) and 4 Ta (1 at 2.95, 1 at 2.97 and 2 at 2.99 Å)", "V1 and V3": "4 V at 2.38 to 2.51 Å, 2 Co at 2.49 Å and 6 Ta at 2.85 to 2.91 Å [icosahedron]", "V2": "6 Co (2 at 2.39, 2 at 2.41 and 2 at 2.45 Å) and 6 Ta (2 at 2.85 and 4 at 2.88 Å) [icosahedron]", "Co1": "4 V (1 at 2.39 and 3 at 2.49 Å), 2 Co at 2.45 Å and 6 Ta at 2.80 to 2.90 Å [icosahedron]", "Co2": "4 Co (1 at 2.40, 2 at 2.45 and 1 at 2.53 Å), 2 V at 2.41 and 2.45 Å and 6 Ta (4 at 2.80 and 2 at 2.89 Å) [icosahedron]"}, "lowest_mixture_of_other_formulas": [{"formula": "TaVCo2", "space_group": "Fm-3m", "share_of_atoms": 0.4, "formation_energy_eV_per_atom": -0.193, "structure_is_from": "our own calculations"}, {"formula": "Ta4V7Co", "space_group": "C2", "share_of_atoms": 0.4, "formation_energy_eV_per_atom": -0.183, "structure_is_from": "our own calculations"}, {"formula": "TaCo", "space_group": "Pm-3m", "share_of_atoms": 0.2, "formation_energy_eV_per_atom": -0.207, "structure_is_from": "the Materials Project"}], "energy_above_that_mixture_meV_per_atom": 29}, "structure": {"cell": {"a": 7.994, "b": 4.933, "c": 8.388}, "sites": [["Ta", "4c", 0.194, 0, 0], ["Ta", "4c", 0.3153, 0, 0.3351], ["V", "2a", 0, 0, 0.4933], ["V", "2b", 0.5, 0, 0.8255], ["V", "4d", 0, 0.2456, 0.2486], ["Co", "4c", 0.2543, 0, 0.664], ["Co", "4e", 0.5, 0.2433, 0.0753]], "relaxed_in": "r²SCAN", "before_relaxation": {"source": "a calculated one from the Materials Project", "space_group": "Amm2", "cell": {"a": 8.09, "b": 4.953, "c": 8.293}, "sites": [["Ta", "4c", 0.193, 0, 0], ["Ta", "4c", 0.317, 0, 0.3331], ["V", "2a", 0, 0, 0.4914], ["V", "2b", 0.5, 0, 0.8292], ["V", "4d", 0, 0.2469, 0.2491], ["Co", "4c", 0.2576, 0, 0.663], ["Co", "4e", 0.5, 0.2468, 0.0732]]}}, "notes_on_the_results": {"notes": ["Another structure of this formula, one from OQMD in space group Amm2 too but with its atoms arranged differently, lies 12 meV per atom below the crystal. That structure has a formation energy of −0.175 eV per atom and 13.7 Å³ per atom, and is listed with 12 atoms in its primitive cell. On its own mesh of k-points, that structure's gap is zero in r²SCAN."]}, "run_times": {"relaxation_and_ground_state": ["The learned potential PET-OMat, first guess at the structure, which DFT may not use (12 atoms): 12 s on 4 vCPUs (Intel Xeon).", "r²SCAN single point, 2 runs (12 atoms): 20 s (288 k-points, light settings) and 32 s (75 k-points, spin-polarised) on 4 vCPUs.", "r²SCAN single point, 22 runs (spin-polarised): from 13 s (12 atoms, 288 k-points, light settings) to 92 s (24 atoms, 300 k-points) on 16 vCPUs (AMD EPYC), summing to 16 min.", "r²SCAN relaxation, 3 runs (spin-polarised): from 78 s (12 atoms, 256 k-points, 8 steps) to 96 s (24 atoms, 128 k-points, 5 steps) on 16 vCPUs, summing to 4.3 min.", "r²SCAN single point with band energies (24 atoms, 300 k-points, bands at 146 k-points, spin-polarised): 2.8 min on 16 vCPUs (AMD EPYC).", "r²SCAN single point with density of states (24 atoms, 60 k-points, 480-point k-mesh for the density of states, spin-polarised): 68 s on 16 vCPUs (AMD EPYC).", "r²SCAN+SOC single point with density of states (24 atoms, 60 k-points, 480-point k-mesh for the density of states): 3.4 min on 16 vCPUs (AMD EPYC).", "Together these used 7.5 vCPU-hours."]}}